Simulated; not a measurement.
{"material": "amorphous SiO₂/largely crystalline HfO₂ with an oxide layer of 75% Al and 25% Nb", "family": "dipole layers between amorphous silica and largely crystalline hafnia", "design": {"dopant": "Nb", "codopant": "Al", "share": 75}, "added_cations_1e14_per_cm2": {"Al": 5.44, "Nb": 1.81}, "method": "Learned potentials made this structure. NEP89 quenched the two films, and PET-MAD relaxed them, and then, with every mass set to 25 u, melted the middle of the stack at 5000 K, held it at 3200 K for 4.5 ps, cooled it to 1400 K in 9 ps and then to 100 K, and relaxed it. r²SCAN at 500 eV (PAW, Γ point, dipole correction) then relaxed it for up to 12 steps, towards 0.12 eV/Å. Atoms tagged 0 stayed where the potentials put them, and those tagged 2 moved as one body. The undoped stacks' and crystalline oxides' values were calculated beforehand in the DFT code, with the same PAW files. A threshold shift is the vacuum step of a blank, which is the same stack with a layer of HfO₂, less this stack's.", "check_against_measurements": "This method missed its check: for six elements, differences between mean shifts were 0.32 V off, where 0.25 was allowed and predicting no change gives 0.44. That supports a large change's direction, and not its size. The other quantities are unchecked. Measured with Al alone, in other stacks: +40 mV for each 10¹⁴/cm² (Suarez-Segovia et al., IEEE Electron Device Letters), and +0.12 V for 0.56 nm of its oxide (Zheng et al., IEEE Transactions on Electron Devices, 2022). No measured shift was compared for Nb.", "limits": "There is no silicon channel, gate metal or fixed charge, and the layer was put at the interface by hand. The potentials have no explicit long-range electrostatics. PET-MAD's energies favour large dipoles more than r²SCAN's do, so it probably exaggerates differences between layers. The slab's free faces can set its gap. The melt's height is fixed by an assumed volume for each oxide, which the added thickness mostly repeats.", "note": "This is one small glass. Its step scatters from glass to glass by 0.6 to 1.2 V, depending on the layer, so only the mean of many is a prediction. A state's shares are as the DFT code divides it among the atoms, and another division would give other shares.", "zero_of_the_shifts": "The blank only adds HfO₂ to HfO₂, which should shift nothing, yet its vacuum step lies 0.26 ± 0.05 V from that of the stack with no layer, for an unknown cause. So the zero of these shifts is unsure by about that much, and those from the blank were mostly more negative than the measured ones.", "threshold_shift_of_all_cells_V": {"mean": 0.291, "standard_error": 0.074, "cells": 128, "mean_from_the_stack_with_no_layer": 0.556}, "r2SCAN": {"vacuum_step_hafnia_less_silica_eV": -1.8, "slab_gap_eV": 2.601, "highest_filled_state_shares": {"O": 0.95, "Si": 0.03, "Hf": 0.0, "Nb": 0.0, "Al": 0.01}, "lowest_empty_state_shares": {"O": 0.32, "Si": 0.0, "Hf": 0.06, "Nb": 0.62, "Al": 0.01}, "threshold_shift_V": 0.411, "largest_force_left_eV_per_angstrom": 0.615, "dopants": {"Al": {"effective_coordination_number": 4.17, "oxygen_bond_angstrom": 1.81, "share_of_its_oxygens_on_Si": 0.73, "share_of_its_oxygens_on_Hf": 0.27}, "Nb": {"effective_coordination_number": 5.23, "oxygen_bond_angstrom": 1.969, "share_of_its_oxygens_on_Si": 0.09, "share_of_its_oxygens_on_Hf": 0.82}}, "Si_O_Si_bridges": 39, "oxygens_on_one_Si": 18, "O_O_bonds": 0}, "structure_from_the_learned_potentials": {"cell_angstrom": [10.5, 10.5, 28.0], "elements": "O O O Si O O Si Si O O O O O O Si O O Si Si O O O Si O O Si Si Si Si O O O Si Si O O O O O O O O O Si O Si O O O O O O Si Si Si O Si O Si O Si O O Si O Si Si O O O O O O O Hf O O O Hf O O O Hf O O O O Hf Hf Hf O Hf Hf Hf O Hf Hf O Hf O Hf Hf O O O Hf Hf O O O O O Hf O O O Hf O O O Hf Hf O Hf O Hf Hf O O O O O O O O O Hf O O O O O O O O O Nb O Al O O Al O O O O Nb O O O Al O Al Al O Al", "tags": "0010101110110011100001100000111101010111100011001100110001111111000011002121222112111212221121211121112122122111121222122221211111122211222212121111111111111111111111", "positions_angstrom": [[1.993, 1.491, 8.705], [4.124, 2.274, 7.308], [0.147, 7.278, 12.513], [9.264, 4.665, 5.784], [8.939, 1.188, 12.655], [5.684, 2.677, 5.277], [4.692, 9.503, 9.284], [4.005, 6.858, 12.068], [8.263, 0.735, 10.121], [8.797, 4.752, 7.338], [7.631, 8.639, 10.032], [1.211, 5.721, 9.473], [2.145, 7.383, 7.768], [10.11, 0.345, 8.46], [6.917, 4.628, 10.946], [1.115, 9.926, 12.033], [3.113, 3.716, 9.616], [0.971, 0.713, 7.698], [4.201, 2.12, 5.702], [4.209, 0.537, 5.34], [8.827, 8.846, 5.793], [1.928, 2.228, 13.028], [7.389, 10.126, 9.384], [0.707, 1.694, 6.415], [6.186, 9.282, 5.773], [2.077, 8.446, 6.535], [9.853, 7.606, 6.103], [4.667, 9.713, 6.161], [3.393, 1.633, 13.69], [3.107, 8.085, 12.558], [10.273, 3.232, 13.064], [6.739, 4.292, 9.329], [0.854, 7.152, 8.733], [1.29, 3.809, 13.194], [7.365, 2.613, 7.407], [5.58, 4.542, 11.806], [4.688, 10.034, 7.749], [3.38, 9.613, 10.166], [9.205, 9.21, 11.924], [0.547, 8.174, 10.028], [3.003, 1.175, 15.214], [10.065, 7.369, 7.73], [2.804, 2.816, 5.129], [7.881, 3.848, 8.325], [5.872, 10.474, 9.834], [9.574, 1.53, 9.589], [1.689, 9.894, 7.14], [1.978, 3.761, 7.406], [1.769, 4.568, 11.849], [7.296, 6.229, 10.699], [3.549, 8.567, 5.86], [7.71, 10.076, 7.797], [1.611, 1.187, 16.068], [2.37, 4.978, 10.37], [2.926, 2.761, 8.275], [8.186, 3.61, 5.11], [1.425, 3.113, 6.021], [5.279, 7.933, 9.399], [8.332, 10.176, 12.9], [6.77, 9.837, 12.776], [6.49, 7.582, 10.439], [0.194, 1.698, 10.708], [8.078, 3.734, 11.574], [0.168, 8.64, 11.542], [9.304, 6.249, 5.367], [7.235, 2.443, 5.785], [7.643, 9.903, 6.186], [7.726, 0.898, 5.494], [9.122, 2.995, 9.072], [1.631, 4.516, 14.624], [0.268, 4.088, 5.45], [0.856, 7.983, 5.552], [8.473, 4.927, 22.837], [9.389, 1.444, 19.217], [1.928, 3.174, 22.461], [6.423, 10.456, 16.283], [8.47, 1.428, 22.833], [0.457, 10.175, 21.076], [9.843, 8.424, 21.362], [4.375, 1.404, 19.222], [5.085, 4.952, 15.482], [0.455, 3.176, 21.074], [3.183, 6.756, 18.712], [6.986, 3.096, 17.24], [7.278, 8.383, 18.185], [3.18, 10.182, 20.878], [1.844, 8.337, 18.752], [1.929, 10.175, 22.463], [1.929, 6.674, 22.457], [7.18, 6.674, 22.465], [1.617, 2.665, 16.863], [8.063, 4.183, 15.692], [4.595, 8.427, 21.359], [2.852, 10.222, 18.822], [3.223, 8.427, 22.829], [3.912, 6.532, 15.323], [8.426, 6.56, 18.59], [4.374, 8.397, 19.196], [7.176, 3.174, 22.462], [9.637, 8.534, 19.063], [8.483, 3.347, 18.804], [5.671, 8.809, 17.046], [0.78, 1.426, 22.889], [4.331, 5.006, 19.214], [3.224, 4.924, 22.827], [9.843, 1.425, 21.362], [5.543, 1.362, 17.467], [6.032, 8.429, 22.89], [5.705, 3.174, 21.071], [4.714, 6.742, 17.26], [6.927, 0.698, 18.756], [9.603, 5.422, 14.901], [2.859, 3.024, 18.721], [3.182, 6.676, 20.873], [0.378, 1.077, 15.033], [5.708, 6.677, 21.075], [4.59, 1.424, 21.362], [0.782, 4.928, 22.887], [4.154, 5.884, 13.382], [8.431, 10.175, 20.878], [7.178, 10.175, 22.461], [9.841, 4.925, 21.362], [8.474, 8.425, 22.835], [0.795, 4.714, 16.565], [0.782, 8.422, 22.888], [0.554, 8.314, 17.194], [5.642, 4.8, 17.617], [8.46, 2.281, 14.949], [9.252, 10.372, 17.026], [1.852, 1.394, 19.139], [10.495, 8.138, 15.237], [8.43, 6.675, 20.879], [0.458, 6.674, 21.068], [6.031, 4.925, 22.886], [4.243, 10.208, 17.359], [10.132, 6.524, 17.388], [4.594, 4.925, 21.357], [6.029, 1.424, 22.888], [3.176, 3.171, 20.874], [3.222, 1.427, 22.837], [7.093, 4.922, 19.092], [8.427, 3.179, 20.877], [9.608, 4.914, 19.308], [5.71, 10.176, 21.069], [3.494, 6.119, 10.742], [1.566, 10.303, 17.012], [9.547, 7.12, 14.065], [5.562, 7.601, 11.942], [6.284, 8.344, 13.522], [4.415, 3.116, 17.375], [3.719, 0.37, 12.793], [2.908, 9.693, 11.84], [9.6, 3.718, 17.036], [5.246, 8.068, 15.003], [8.716, 9.88, 14.429], [4.414, 2.838, 13.723], [8.52, 10.236, 18.729], [7.729, 7.351, 13.817], [1.972, 4.892, 18.193], [2.202, 6.923, 16.478], [5.336, 4.302, 13.562], [7.437, 5.792, 16.837], [9.191, 0.726, 15.416], [8.438, 2.94, 13.102], [7.113, 4.06, 13.945], [0.289, 1.438, 12.396]]}, "structure_after_r2SCAN": {"cell_angstrom": [10.5, 10.5, 28.0], "elements": "O O O Si O O Si Si O O O O O O Si O O Si Si O O O Si O O Si Si Si Si O O O Si Si O O O O O O O O O Si O Si O O O O O O Si Si Si O Si O Si O Si O O Si O Si Si O O O O O O O Hf O O O Hf O O O Hf O O O O Hf Hf Hf O Hf Hf Hf O Hf Hf O Hf O Hf Hf O O O Hf Hf O O O O O Hf O O O Hf O O O Hf Hf O Hf O Hf Hf O O O O O O O O O Hf O O O O O O O O O Nb O Al O O Al O O O O Nb O O O Al O Al Al O Al", "tags": "0010101110110011100001100000111101010111100011001100110001111111000011002121222112111212221121211121112122122111121222122221211111122211222212121111111111111111111111", "positions_angstrom": [[1.993, 1.491, 8.705], [4.124, 2.274, 7.308], [0.263, 7.421, 12.522], [9.264, 4.665, 5.784], [9.038, 1.152, 12.635], [5.684, 2.677, 5.277], [4.717, 9.46, 9.254], [4.064, 6.887, 11.972], [8.234, 0.781, 10.106], [8.797, 4.752, 7.338], [7.665, 8.664, 10.002], [1.198, 5.717, 9.447], [2.145, 7.383, 7.768], [10.11, 0.345, 8.46], [7.014, 4.66, 10.889], [1.193, 9.991, 11.995], [3.144, 3.731, 9.596], [0.971, 0.713, 7.698], [4.201, 2.12, 5.702], [4.209, 0.537, 5.34], [8.827, 8.846, 5.793], [2.048, 2.274, 12.871], [7.384, 10.149, 9.373], [0.707, 1.694, 6.415], [6.186, 9.282, 5.773], [2.077, 8.446, 6.535], [9.853, 7.606, 6.103], [4.667, 9.713, 6.161], [3.531, 1.688, 13.49], [3.201, 8.124, 12.513], [10.346, 3.221, 12.999], [6.734, 4.318, 9.299], [0.854, 7.152, 8.733], [1.352, 3.819, 13.088], [7.365, 2.613, 7.407], [5.693, 4.638, 11.761], [4.688, 10.034, 7.749], [3.378, 9.532, 10.095], [9.271, 9.255, 11.753], [0.628, 8.203, 9.997], [3.187, 1.211, 15.01], [10.065, 7.369, 7.73], [2.804, 2.816, 5.129], [7.881, 3.848, 8.325], [5.864, 10.441, 9.852], [9.572, 1.539, 9.576], [1.689, 9.894, 7.14], [1.978, 3.761, 7.406], [1.795, 4.628, 11.774], [7.415, 6.25, 10.628], [3.549, 8.567, 5.86], [7.71, 10.076, 7.797], [1.799, 1.26, 15.844], [2.4, 5.012, 10.306], [2.926, 2.761, 8.275], [8.186, 3.61, 5.11], [1.425, 3.113, 6.021], [5.339, 7.901, 9.338], [8.437, 10.149, 12.799], [6.871, 9.862, 12.803], [6.557, 7.573, 10.373], [0.193, 1.69, 10.695], [8.16, 3.718, 11.465], [0.25, 8.709, 11.478], [9.304, 6.249, 5.367], [7.235, 2.443, 5.785], [7.643, 9.903, 6.186], [7.726, 0.898, 5.494], [9.139, 3.001, 9.044], [1.696, 4.502, 14.502], [0.268, 4.088, 5.45], [0.856, 7.983, 5.552], [8.629, 4.932, 22.567], [9.635, 1.376, 18.916], [2.085, 3.179, 22.191], [7.035, 10.374, 16.889], [8.627, 1.433, 22.562], [0.613, 10.18, 20.805], [10.0, 8.429, 21.092], [4.548, 1.385, 18.994], [5.31, 4.998, 15.271], [0.611, 3.181, 20.803], [3.195, 6.63, 18.419], [7.121, 3.174, 16.933], [7.382, 8.335, 18.302], [3.336, 10.187, 20.607], [2.047, 8.376, 18.427], [2.085, 10.18, 22.193], [2.086, 6.679, 22.186], [7.336, 6.68, 22.194], [1.792, 2.698, 16.666], [8.277, 4.238, 15.507], [4.752, 8.432, 21.089], [3.075, 10.26, 18.526], [3.38, 8.432, 22.559], [4.109, 6.562, 15.149], [8.588, 6.485, 18.418], [4.56, 8.469, 18.892], [7.332, 3.179, 22.191], [9.756, 8.695, 18.884], [8.588, 3.219, 18.55], [5.761, 8.682, 17.186], [0.937, 1.431, 22.619], [4.441, 5.0, 18.961], [3.38, 4.929, 22.557], [9.999, 1.43, 21.091], [5.778, 1.472, 17.43], [6.188, 8.434, 22.619], [5.861, 3.179, 20.801], [4.889, 6.742, 17.125], [7.24, 1.407, 18.82], [9.784, 5.608, 14.804], [2.968, 3.051, 18.481], [3.338, 6.682, 20.603], [0.583, 1.056, 14.773], [5.864, 6.682, 20.804], [4.747, 1.429, 21.091], [0.938, 4.933, 22.617], [4.186, 5.886, 13.257], [8.587, 10.18, 20.608], [7.335, 10.18, 22.191], [9.997, 4.93, 21.092], [8.63, 8.43, 22.565], [0.938, 4.91, 16.404], [0.939, 8.427, 22.618], [0.468, 8.66, 17.208], [5.812, 4.813, 17.41], [8.613, 2.213, 14.899], [9.591, 10.28, 16.848], [2.055, 1.388, 18.936], [10.808, 8.2, 15.25], [8.586, 6.68, 20.609], [0.614, 6.68, 20.797], [6.187, 4.93, 22.616], [4.55, 10.292, 17.059], [10.316, 6.662, 17.287], [4.75, 4.93, 21.087], [6.186, 1.43, 22.618], [3.333, 3.176, 20.604], [3.378, 1.432, 22.567], [7.213, 4.868, 18.879], [8.583, 3.184, 20.607], [9.716, 4.864, 19.065], [5.866, 10.181, 20.798], [3.52, 6.168, 10.649], [1.791, 10.394, 16.802], [9.686, 7.353, 14.073], [5.641, 7.606, 11.877], [6.39, 8.332, 13.467], [4.577, 3.132, 17.18], [3.846, 0.429, 12.585], [2.984, 9.709, 11.765], [9.766, 3.774, 16.833], [5.401, 8.161, 14.969], [8.966, 9.751, 14.288], [4.575, 2.86, 13.552], [8.447, 10.332, 18.43], [7.835, 7.364, 13.746], [1.989, 4.877, 18.204], [2.473, 6.502, 16.335], [5.49, 4.322, 13.488], [7.608, 5.848, 16.651], [9.428, 0.681, 15.242], [8.541, 2.897, 12.973], [7.272, 3.974, 13.814], [0.417, 1.39, 12.37]]}, "run_times": ["melt and quench of 2 cells with the learned potential PET-MAD, 64 runs (166 atoms): 2,433 to 7,485 s each on 4 vCPUs (AMD EPYC, Intel Xeon).", "r²SCAN relaxation, 128 runs (166 atoms): 93 to 1,123 s each on 16 vCPUs (AMD EPYC, Intel Xeon).", "HSE06 single point, 4 runs (166 atoms): 483 to 681 s each on 16 vCPUs (AMD EPYC)."]}